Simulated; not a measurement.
{"formula": "C21H15BrO", "space_group": "P-1", "property": "relaxed structure and formation energy", "method": {"name": "r²SCAN+rVV10", "program": "dft", "known_error": "On molecular and organic crystals with hydrogen in our tests, none with a Hubbard U, it put 14 formation energies 0.1 eV per atom below their measured enthalpies, and made volumes 5% too small, on average. Its competing phases and elements may have used any of our builds. Put on one zero, their energies agreed within 0.13 meV per atom in nine of ten, but about one magnetic run in fifty ended in another state."}, "notes": ["The hull is built from a list of measured and predicted phases of these elements, in the same method. Most of those were relaxed by a learned potential and then loosely by DFT, which in a few left the potential's cell as it was.", "The formation energy leaves out zero-point energy, which matters with so much hydrogen.", "The cohesive energy is relative to free atoms, and not to free molecules.", "An organic compound can lie far above the hull and still keep, since its bonds change only over high barriers.", "The groups are judged by their atoms' distances, and leave out bonds to metals.", "A label such as C1 counts that element's sites, in the structure's order.", "The formation energy is relative to graphite, H₂ molecules, O₂ molecules and solid Br₂.", "Our list of phases has no other structure of this formula, so none was compared.", "In a crystal of molecules, the gap in r²SCAN+rVV10 was typically 35 to 45% narrower than by G₀W₀ in our tests."], "values": {"formation_energy_eV_per_atom": -0.003, "energy_above_hull_meV_per_atom": 208, "cohesive_energy_eV_per_atom": 5.3, "band_gap_eV": 3.05, "gap_is_direct": true, "least_direct_gap_eV": 3.05, "density_g_per_cm3": 1.58, "volume_Å3_per_atom": 10.03, "magnetic_order": "none", "covalent_groups_of_non_metals_per_formula_unit": {"C21H15BrO": 1}, "dimensions_of_bonding": 0, "is_polar": false, "nearest_neighbours_Å": {"C–H": 1.08, "C–C": 1.34, "C–O": 1.36, "C–Br": 1.9}, "neighbours": {"C1, C2, C4, C5, C6, C8, C9, C11, C12, C13, C14, C15, C16 and C20": "1 H at 1.08 to 1.09 Å and 2 C at 1.34 to 1.45 Å (C–C–C 119 to 121°)", "C3": "2 C at 1.39 Å (122° apart) and 1 Br at 1.90 Å", "C7, C17 and C19": "3 C at 1.39 to 1.53 Å", "C10": "1 O at 1.36 Å and 2 C at 1.39 and 1.40 Å", "C18": "1 H at 1.08 Å and 2 C at 1.34 and 1.51 Å (C–C–C 121°)", "C21": "1 O at 1.45 Å and 3 C (1 at 1.51 and 2 at 1.53 Å)", "H1, H2, H3, H4, H5, H6, H7, H8, H9, H10, H11, H12, H13, H14 and H15": "1 C at 1.08 to 1.09 Å", "O": "2 C at 1.36 and 1.45 Å (118° apart)", "Br": "1 C at 1.90 Å"}, "lowest_mixture_of_other_formulas": [{"formula": "C", "share_of_atoms": 0.474}, {"formula": "CH4", "space_group": "I-43m", "share_of_atoms": 0.395, "formation_energy_eV_per_atom": -0.258, "structure_is_from": "the Materials Project"}, {"formula": "(H3O)Br", "space_group": "R3m", "share_of_atoms": 0.132, "formation_energy_eV_per_atom": -0.827, "structure_is_from": "the Materials Project"}], "energy_above_that_mixture_meV_per_atom": 208}, "structure": {"cell": {"a": 8.778, "b": 9.193, "c": 10.295, "alpha": 72.41, "beta": 78.46, "gamma": 76.38}, "sites": [["C", "2i", 0.0092, 0.2126, 0.3374], ["C", "2i", 0.0319, 0.3026, 0.0886], ["C", "2i", 0.0546, 0.7024, 0.7819], ["C", "2i", 0.0429, 0.1816, 0.766], ["C", "2i", 0.1265, 0.2968, 0.686], ["C", "2i", 0.1254, 0.0348, 0.8245], ["C", "2i", 0.1625, 0.125, 0.3278], ["C", "2i", 0.1852, 0.2172, 0.078], ["C", "2i", 0.2404, 0.0341, 0.4461], ["C", "2i", 0.2483, 0.1271, 0.1967], ["C", "2i", 0.291, 0.2657, 0.6677], ["C", "2i", 0.29, 0.0028, 0.8038], ["C", "2i", 0.2977, 0.5336, 0.3316], ["C", "2i", 0.3185, 0.5287, 0.1955], ["C", "2i", 0.3352, 0.6563, 0.3645], ["C", "2i", 0.3775, 0.6474, 0.0919], ["C", "2i", 0.374, 0.1192, 0.7274], ["C", "2i", 0.3748, 0.9324, 0.4301], ["C", "2i", 0.3937, 0.7755, 0.2607], ["C", "2i", 0.4146, 0.7698, 0.1243], ["C", "2i", 0.4454, 0.9093, 0.2901], ["H", "2i", 0.0203, 0.6316, 1.0036], ["H", "2i", 0.0588, 0.7893, 0.562], ["H", "2i", 0.0853, 0.7941, 0.2165], ["H", "2i", 0.0633, 0.4123, 0.6407], ["H", "2i", 0.0612, 0.9448, 0.8873], ["H", "2i", 0.1879, 0.0498, 0.5469], ["H", "2i", 0.254, 0.2187, 0.9779], ["H", "2i", 0.2512, 0.4415, 0.4123], ["H", "2i", 0.2887, 0.4333, 0.1702], ["H", "2i", 0.3188, 0.6587, 0.4712], ["H", "2i", 0.3556, 0.3574, 0.6098], ["H", "2i", 0.3529, 0.8879, 0.8485], ["H", "2i", 0.3947, 0.6438, -0.0144], ["H", "2i", 0.4359, 0.8628, 0.5166], ["H", "2i", 0.4601, 0.862, 0.0433], ["O", "2i", 0.4004, 0.0499, 0.1834], ["Br", "2i", 0.2696, 0.5983, 0.7699]], "relaxed_in": "r²SCAN+rVV10", "before_relaxation": {"source": "a measured one from the Crystallography Open Database", "space_group": "P-1", "cell": {"a": 8.963, "b": 9.428, "c": 10.552, "alpha": 72.46, "beta": 79.15, "gamma": 75.59}, "sites": [["C", "2i", 0.0172, 0.2083, 0.3325], ["C", "2i", 0.0343, 0.2968, 0.0918], ["C", "2i", 0.0477, 0.7079, 0.7829], ["C", "2i", 0.0522, 0.1772, 0.7614], ["C", "2i", 0.1301, 0.2901, 0.6895], ["C", "2i", 0.1359, 0.0354, 0.8156], ["C", "2i", 0.1675, 0.1218, 0.3233], ["C", "2i", 0.1846, 0.2115, 0.0811], ["C", "2i", 0.2475, 0.0316, 0.4389], ["C", "2i", 0.249, 0.1232, 0.1967], ["C", "2i", 0.2914, 0.2623, 0.6744], ["C", "2i", 0.297, 0.0056, 0.7994], ["C", "2i", 0.3045, 0.5413, 0.3314], ["C", "2i", 0.3205, 0.5353, 0.2009], ["C", "2i", 0.3414, 0.662, 0.3614], ["C", "2i", 0.374, 0.6475, 0.1001], ["C", "2i", 0.3763, 0.1198, 0.7299], ["C", "2i", 0.3785, 0.9318, 0.4233], ["C", "2i", 0.3954, 0.7762, 0.2599], ["C", "2i", 0.4112, 0.7679, 0.1286], ["C", "2i", 0.4464, 0.9075, 0.2867], ["H", "2i", 0.0105, 0.6436, 0.9847], ["H", "2i", 0.039, 0.7904, 0.5841], ["H", "2i", 0.0557, 0.8034, 0.2268], ["H", "2i", 0.0746, 0.3861, 0.6505], ["H", "2i", 0.0839, 0.958, 0.8639], ["H", "2i", 0.2067, 0.0439, 0.5236], ["H", "2i", 0.2414, 0.2136, 0.9974], ["H", "2i", 0.2688, 0.4644, 0.4002], ["H", "2i", 0.2951, 0.455, 0.1814], ["H", "2i", 0.3297, 0.6656, 0.4499], ["H", "2i", 0.3426, 0.3403, 0.6264], ["H", "2i", 0.3519, 0.9083, 0.8355], ["H", "2i", 0.3855, 0.6431, 0.0118], ["H", "2i", 0.4294, 0.8758, 0.4974], ["H", "2i", 0.4471, 0.8439, 0.0591], ["O", "2i", 0.3991, 0.0456, 0.1825], ["Br", "2i", 0.2585, 0.6028, 0.7703]]}}, "measured": ["Measured at an unlisted temperature: a = 8.963 Å, b = 9.428 Å, c = 10.552 Å, α = 72.46°, β = 79.15° and γ = 75.59° (Shilova et al., Acta Crystallographica E, 2007; COD 2214174). The relaxed volume is 6.7% smaller. In the measured cell, the relaxed fractional coordinates put every atom but H within 0.12 Å of its measured place, and every H within 0.31 Å. A measured place of H is often rough, above all where it was found with X-rays, which hardly see H and put it too near the atom that it is bonded to."], "notes_on_the_results": {"notes": ["DFT reaches this structure both by itself and after a learned potential has taken the relaxation's first steps. No distortion of lower symmetry was looked for, except any that an order of spins or orbitals brings, so the crystal may be unstable against one.", "Its volume ends 7% smaller than in the measured structure from which it began. The calculation leaves out thermal and zero-point expansion.", "The strongest bonds, judged by their lengths, form separate C₂₁H₁₅OBr groups, and the shortest contact between those is H–H at 2.24 Å. Between atoms other than H it is C–O at 3.38 Å.", "No moments survive from a start with parallel spins.", "The band gap is direct, at a point near k = (0.33, −0.33, 0.33). The valence bands are as high at the zone-boundary point k = (0.5, 0, 0.5), to within 0.01 eV. Here k is in the reciprocal axes of the conventional cell."]}, "run_times": {"relaxation_and_ground_state": ["The learned potential PET-MAD, first guess at the structure, which DFT may not use (76 atoms): 51 s on 4 vCPUs (AMD EPYC).", "r²SCAN+rVV10 single point, 2 runs (76 atoms, 12 k-points, spin-polarised): 9 to 37 s each on 16 vCPUs.", "r²SCAN+rVV10 relaxation, 5 runs (76 atoms): from 15 s (12 k-points, 9 steps) to 64 s (60 k-points, 2 steps) on 16 vCPUs, summing to 2.3 min.", "r²SCAN+rVV10 single point with band energies, 3 runs (76 atoms, 12 k-points): from 21 s (bands at 15 k-points) to 51 s (bands at 69 k-points) on 16 vCPUs (Intel Xeon), summing to 2.0 min.", "Together these used 84 vCPU-minutes."]}}